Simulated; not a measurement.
{"step": "RhCl(CO)2* + B* → Rh(CO)2* + BCl*", "face": "Rh(211)", "about": "Part of a network of reactions for the thermal atomic layer deposition of Rh on itself. The slab was cut from the crystal at rev-vdW-DF2's lattice (a = 3.811 Å), and is 8.4 Å thick, with its lowest 50% of atoms held. It has (111) terraces three atoms wide, between (100) steps. In rev-vdW-DF2's tests of this slab with Cl, CO and an adatom, a finer k-mesh than the energies' moved an energy of adsorption by up to 0.02 eV (1.3%), a wider cell (where the site was the same) by 0.006 eV (0.4%), and more held layers by 0.03 eV (1.7%), where the percentages are of those energies' mean size. The clean slab has no moment in rev-vdW-DF2, but r²SCAN+rVV10 has a magnetic state that is 2 meV an atom lower, which isn't used.", "method": "Plane-wave PAW DFT in our DFT code. rev-vdW-DF2 made the structures and vibrations, from starts that learned potentials proposed, and r²SCAN+rVV10, optB88-vdW and RPBE are single points on those structures. optB88-vdW is close kin to rev-vdW-DF2, so their agreement shows little, and RPBE has no dispersion, so it binds large fragments too weakly. A star marks what is adsorbed. Each fragment is alone in its cell on a clean face, where a film that grows is crowded and rough. Energies are electronic, with no zero-point energy unless they say so. The slab is Rh72, with its lowest 36 atoms held, in a cell of 1.07 nm² by 25 Å, with a dipole correction. Its k-mesh is 2×2 shifted for structures and 3×3 for energies, which are extrapolated from a Gaussian smearing of 0.2 eV. Each energy had a search for lower electronic states. rev-vdW-DF2's also tested for a magnet, and the other methods have spin only where it found one. Wavenumbers are with the slab held still, so by the reduced mass the stretch of a bond to one of its atoms is too low, by up to about half where that atom is much the lighter. Reactants and products are each at their lowest found, and apart, from runs that aren't among those timed here. For a metal complex that any cycle doses, a whole silane, H2, O2, O3 and N2O, that is only among the forms in which it lands from the gas. Atoms count as bonded within 1.22 times the sum of their covalent radii plus 0.1 Å, and hollows of different stacking aren't told apart.", "search": "The learned potential PET-MAD began 36 scans and 80 guesses with the bonds half made, and refined the lowest, which it also tried at 24 other places. Another learned potential climbed from 32 copies of the lowest tops. DFT tried 2 of the lowest paths, and a lower one may exist. Moves between sites and conformers are taken to be faster than the step. One calculator jumped between all these structures, which is the likely cause of any warning on its trajectory's energy.", "known_errors": ["Against 15 barriers of small molecules on Ru, Rh, Ir and NiAl, derived from measurements (three are those of functionals that match molecular beams, one of them RPBE), the mean absolute error was 0.41 eV (46% of the mean size) in rev-vdW-DF2, 0.50 (55%) in r²SCAN+rVV10, 0.35 (39%) in optB88-vdW and 0.16 (18%) in RPBE. On average rev-vdW-DF2 put the 7 from the gas 0.56 eV (77%) too low, the 5 splittings on the surface 0.29 eV (31%) too low and the 3 recombinations 0.28 eV (22%) too high. In rev-vdW-DF2, 29 differences between them of over 0.2 eV (0.87 on average) were 58% off, and 86% had the right sign. So rev-vdW-DF2 missed our pass mark (0.2 eV and 25%, with differences under 50% off and 85% right in sign). RPBE met it. Trends between faces are barely tested. No measured case had a halogen, a precursor or a large ligand, or was on Mo or a silicide.", "In all 26 whole reactions that were checked against tabulated enthalpies (of metal halides, carbonyls and RuO₄), all four methods put the way from the gaseous precursor to the film too far uphill, by a mean 1.6 to 1.9 eV a molecule (47% to 57% of the mean size). Their spread doesn't show this error, and how it's shared among the steps is unknown.", "A random 162 steps were searched again on PET-MAD alone, about three times as hard and from another seed. In rev-vdW-DF2 its top was over 0.1 eV lower (about 14% of a typical barrier) in 24, and that much higher in 11. Only 10 of the lower ones were converged saddles that lead to the products, and those were at most 0.5 eV lower.", "As a test of the program alone, VASP made r²SCAN+rVV10 single points on the same structures for 1099 steps of smaller fragments without spin. Its barriers differed from our DFT code's by a mean 0.004 eV (0.6% of their mean size), and by at most 0.03."], "outcome": "The top is a saddle that was converged on DFT's forces, with a negative curvature along its mode. DFT relaxations from its two sides gave the structures before and after it. Those could stop at 0.05 eV/Å, so either may be a shelf and no true minimum.", "reaction_energy_eV": {"rev-vdW-DF2": 0.04, "r²SCAN+rVV10": 0.16, "optB88-vdW": 0.01, "RPBE": -0.11, "range": "0.27 eV, of values near zero (0.15 eV without RPBE)", "signs": "differ, but only by RPBE's"}, "in_rev-vdW-DF2": {"apart": {"RhCl(CO)2*": "Rh to 5 Rh; C to 1 Rh (×2); Cl to 3 Rh", "B*": "B to 5 Rh", "Rh(CO)2*": "Rh to 5 Rh; C to 2 Rh; C to 1 Rh", "BCl*": "B to 4 Rh; Cl to 1 Rh"}, "along_the_path": {"before": {"eV_against_the_top_on_the_structures_mesh": -0.26, "parting_Rh1–Cl6_Å": 2.42, "forming_Cl6–B7_Å": 3.42, "bonded": "Rh to 3 Rh; C to 2 Rh; Cl to 1 Rh; B to 5 Rh"}, "top": {"eV_against_the_top_on_the_structures_mesh": 0.0, "parting_Rh1–Cl6_Å": 2.63, "forming_Cl6–B7_Å": 2.26, "bonded": "Rh to 3 Rh; C to 2 Rh; Cl to 1 Rh; B to 4 Rh"}, "after": {"eV_against_the_top_on_the_structures_mesh": -0.09, "parting_Rh1–Cl6_Å": 3.24, "forming_Cl6–B7_Å": 1.86, "bonded": "Rh to 3 Rh; C to 2 Rh; Cl to 1 Rh; B to 4 Rh"}}, "at_the_top": {"bonds_to_the_slab_Å": {"Rh1–Rh(s)": [2.5, 2.66, 2.79], "C4–Rh(s)": [2.09, 2.1], "Cl6–Rh(s)": [2.48], "B7–Rh(s)": [2.1, 2.11, 2.12, 2.15]}, "own_bonds_Å": {"Rh1–C2": 1.87, "C2–O3": 1.15, "Rh1–C4": 2.09, "C4–O5": 1.19, "Rh1–Cl6": 2.63, "Cl6–B7": 2.26}, "bader_charge_e": -0.26, "bader_charges_e": {"Rh1": 0.36, "C2": 0.96, "O3": -1.1, "C4": 0.71, "O5": -1.05, "Cl6": -0.43, "B7": 0.3}, "work_function_eV": {"clean": 5.15, "with_it": 5.57}, "d_band_centre_of_the_bonded_atoms_when_clean_eV": -1.73, "largest_move_of_a_slab_atom_Å": 0.13, "wavenumbers_cm-1": "147i 39 48 78 88 120 137 163 170 182 264 289 347 358 368 409 435 443 457 1744 1983"}}, "run_times": ["a search for a fragment's poses with the learned potential PET-MAD (78 atoms): 1,270 s on 16 vCPUs (AMD EPYC).", "a search for a step's saddles with the learned potential PET-MAD (79 atoms): 2,603 s on 16 vCPUs (AMD EPYC).", "rev-vdW-DF2 search for a saddle and its ends in our DFT code, with the learned potential PET-MAD choosing the steps, 2 runs (79 atoms): 494 to 5,192 s each on 16 vCPUs (AMD EPYC, Intel Xeon).", "rev-vdW-DF2 relaxation of a slab in our DFT code (72 atoms): 34 s on 16 vCPUs (AMD EPYC).", "rev-vdW-DF2 single point on a slab in our DFT code, with a search for lower electronic states, 3 runs (72 to 79 atoms): 25 to 801 s each on 16 vCPUs (AMD EPYC).", "r²SCAN+rVV10 single point on a slab in our DFT code, with a search for lower electronic states, 2 runs (72 to 79 atoms): 122 to 173 s each on 16 vCPUs (AMD EPYC).", "optB88-vdW single point on a slab in our DFT code, with a search for lower electronic states, 2 runs (72 to 79 atoms): 38 to 56 s each on 16 vCPUs (AMD EPYC).", "RPBE single point on a slab in our DFT code, with a search for lower electronic states, 2 runs (72 to 79 atoms): 29 to 112 s each on 16 vCPUs (AMD EPYC, Intel Xeon).", "searches for saddles and their ends with a learned potential, and not DFT (79 atoms): 28 s on one shared H100.", "rev-vdW-DF2 force constants of an adsorbate by finite differences in our DFT code, 2 runs (79 atoms): 303 to 464 s each on 16 vCPUs (AMD EPYC)."]}